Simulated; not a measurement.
{"property": "adsorption energy", "adsorbate": "Hthd", "adsorbate_name": "2,2,6,6-tetramethyl-3,5-heptanedione (enol)", "adsorbate_formula": "C11H20O2", "surface": "bare TiN(100)", "series": ["Adsorption of the β-diketones on bare TiN(100), changing the end groups", "Adsorption of Hthd on the metals, nitrides and oxides that meet in selective deposition, changing the surface"], "definition": "The energy of the slab with one adsorbate, less those of the relaxed clean slab and the free adsorbate, so that a negative one means binding. It has no zero-point, thermal or spin–orbit term.", "method": "Plane-wave PAW DFT, with a dipole correction and Gaussian smearing of 0.2 eV, extrapolated to none. r²SCAN+rVV10 relaxed the slabs at a cutoff of 570 eV with a shifted 2×2 mesh, and their energies are single points with a shifted 3×3 mesh. rev-vdW-DF2 and vdW-DF2 each relaxed the lowest structure and its references again, with no search of its own (so a looser form may be lower in it) and with the slab scaled to its own lattice, at 510 eV (570 for vdW-DF2). The free adsorbate is in a box, at Γ with 0.01 eV of smearing, relaxed from a conformer that the learned potential OrbMol chose. The DFT code's cutoffs are the middle of a smooth edge, and its single points have its search for lower electronic states. The slab's runs have no spin.", "slab": "The slab was cut from the bulk crystal, with 4 atomic layers. The lowest 2 are held at the bulk's places. Its pattern was then repeated in a wider cell. Its cell has 80 Ti and 80 N, and one adsorbate on one side, which is 0.56 per nm².", "search": "The learned potential PET-MAD with D3 and another learned potential proposed poses from 240 starts and 48 further moves. DFT took a few steps in 10 trials, and went on to relax 2. The search was for the whole molecule, and didn't look for its reactions, whose products may lie much lower. Starts were put in contact, so a barrier may lie between the gas and a structure here.", "known_errors": "Against 5 measured energies of small molecules on RuO₂, IrO₂ and TiN, r²SCAN+rVV10 failed our check. It missed them by 0.47 eV on average (41% of their mean), mostly binding too strongly. The other methods' errors in the energies were 31% in rev-vdW-DF2, 17% in vdW-DF2 and 36% in RPBE. Against the RPA on its own structures, on Cu, Ru, Mo and TiN, r²SCAN+rVV10 bound molecules more strongly by 0.42 eV on average (44%, in 38 cases), and atoms and radicals by 0.45 eV (12%, in 17). rev-vdW-DF2 did so by 21% and 13%. In 70 random cases, two searches that were at least as thorough as this one differed by over 0.05 eV in five (by up to 1.2 eV, or about 50%), and in a sixth only one of them found a minimum with the molecule whole. So a lower structure is missed in a few per cent or more. In 25 cases, 1.3 to 2 times the area moved the energy by 0.02 eV on average (1%), and 0.19 at most. On ten metallic faces two more held layers moved CO's and O's energies by 0.06 eV on average (2%), and by 0.13 at most. ", "adsorption_energy_eV": {"r²SCAN+rVV10": -2.37, "rev-vdW-DF2": -1.81, "vdW-DF2": -1.55}, "agreement": "The 3 functionals agree on the sign. They span 0.82 eV, or 35% of r²SCAN+rVV10's value.", "log10_of_the_desorption_rate_per_s": {"about": "Only an estimate, which takes the binding energy for the barrier. Its prefactor of 1e16 per second is assumed, and could be off by two or three powers of ten. Each 0.1 eV of error in the energy is about another, and r²SCAN+rVV10 mostly binds too strongly, so the true rate is probably higher, and may lie outside the range. A reaction may come first.", "150 °C": {"r²SCAN+rVV10": -12, "range_over_the_functionals": [-12, -2]}, "300 °C": {"r²SCAN+rVV10": -5, "range_over_the_functionals": [-5, 2]}}, "in_r²SCAN+rVV10": {"geometry": {"about": "A bond here is a distance within 0.4 Å of the sum of two covalent radii, or 0.3 Å with H.", "binding": "2 of its O are each bonded to 1 Ti of the surface; 1 of its C is bonded to 1 Ti of the surface.", "bonds_to_the_surface": {"adsorbate O (which had bonds to 1 C) to surface Ti (which had 5 N among its neighbours)": {"ang": [2.01], "bond_index_ICOBI": [0.53]}, "adsorbate O (which had bonds to 1 C and 1 H) to surface Ti (which had 5 N among its neighbours)": {"ang": [2.18], "bond_index_ICOBI": [0.33]}, "adsorbate C (which had bonds to 2 C and 1 O) to surface Ti (which had 5 N among its neighbours)": {"ang": [2.3], "bond_index_ICOBI": [0.55]}}, "height_of_its_lowest_O_over_the_outermost_N_and_Ti_ang": 2.08, "its_most_changed_bonds_free_and_adsorbed_ang": {"C–O": [[1.316, 1.504], [1.252, 1.342]], "C–C": [[1.374, 1.495], [1.431, 1.374], [1.511, 1.562], [1.528, 1.54]], "O–H": [[1.03, 0.987]]}, "largest_move_in_the_slab_but_for_H_ang": {"N": 0.2}, "shortest_distance_to_its_periodic_images_ang": 5.31}, "parts_of_the_energy_eV": {"straining_the_slab": 1.0, "straining_the_adsorbate": 2.99, "between_its_periodic_images_without_the_slab": 0.0, "joining_the_two_in_those_shapes": -6.36}, "rVV10's_term_within_the_whole_eV": -0.97, "bader_charges_e": {"net_on_the_adsorbate's_atoms": -1.24, "at_its_closest_bonds_before_and_after": {"adsorbate O (which had bonds to 1 C)": [-1.19, -1.24], "adsorbate O (which had bonds to 1 C and 1 H)": [-1.2, -1.16], "adsorbate C (which had bonds to 2 C and 1 O)": [0.64, 0.11], "surface Ti (which had 5 N among its neighbours)": [1.84, 2.0]}}, "dipole_of_the_free_adsorbate_debye": 2.77, "work_function_clean_and_covered_eV": [2.79, 2.96], "d_band_centre_of_the_clean_site_from_the_fermi_level_eV": {"Ti": 0.83}, "structure": {"about": "In Å, from the slab's nearest atom, with z along the outward normal.", "cell_ang": [[13.359, 0.0, 0.0], [0.0, 13.359, 0.0], [0.0, 0.0, 30.0]], "adsorbate": ["C -1.41 0.16 4.75", "C -2.09 0.26 3.37", "C -1.94 1.71 2.90", "C -3.58 -0.06 3.53", "C -1.34 -0.74 2.48", "O -0.18 -0.28 1.98", "C -1.66 -2.08 2.44", "C -0.80 -3.25 2.10", "O 0.62 -2.78 1.97", "C -0.81 -4.30 3.25", "C 0.09 -5.50 2.92", "C -2.23 -4.85 3.46", "C -0.31 -3.69 4.56", "H -1.54 -0.83 5.18", "H -1.85 0.90 5.44", "H -0.34 0.37 4.67", "H -2.62 1.94 2.07", "H -0.91 1.91 2.58", "H -2.19 2.39 3.71", "H -3.74 -1.02 4.03", "H -4.08 -0.10 2.55", "H -4.06 0.71 4.13", "H -2.60 -2.34 2.91", "H 0.59 -1.81 2.17", "H 1.08 -5.17 2.58", "H 0.21 -6.13 3.80", "H -0.37 -6.12 2.14", "H -2.20 -5.68 4.17", "H -2.91 -4.10 3.87", "H -2.65 -5.23 2.53", "H -0.31 -4.44 5.36", "H -0.94 -2.86 4.87", "H 0.71 -3.32 4.45"], "nearest_atoms_of_the_slab": ["Ti 0.00 0.00 0.00", "Ti 1.31 -2.69 -0.09", "Ti -1.35 -3.99 -0.01", "Ti -0.01 -6.67 -0.18", "N -2.03 0.68 -0.10", "N -3.36 3.34 -0.04", "N -0.69 -1.98 -0.23", "Ti -1.35 2.66 -0.18", "N -4.69 -0.67 -0.03", "N -2.02 -6.00 -0.04", "Ti -4.03 1.34 -0.20", "N 0.67 -4.69 -0.11", "Ti -2.67 -1.33 -0.12", "N 2.00 -0.67 -0.04", "Ti -4.02 -5.34 -0.18", "N 0.66 2.01 -0.05", "N -3.36 -3.34 -0.04", "Ti 2.67 -5.35 -0.20", "N -0.68 -8.68 -0.03", "N 3.33 -3.34 -0.04", "N 1.99 -7.34 -0.04", "Ti -2.68 -8.02 -0.19", "Ti -6.70 0.00 -0.19", "N -6.03 2.01 -0.04", "N -4.69 -7.34 -0.03"]}}, "as_the_other_functionals_relaxed_it": {"rev-vdW-DF2": {"lattice_longer_by_percent": 0.1, "bond_from_its_O_to_Ti_ang": 2.02}, "vdW-DF2": {"lattice_longer_by_percent": 2.5, "bond_from_its_O_to_Ti_ang": 2.0}}, "orbital_levels_from_the_vacuum_eV": {"about": "An empty level within 1.2 eV of the vacuum is left out.", "r²SCAN+rVV10": {"free_adsorbate": {"highest_filled": -6.02, "lowest_empty": -1.98}}}, "runs_below": "They are those on the slab with its adsorbate, and any that ran out of memory. The references' had like inputs, and are left out with their warnings. The first steps were stopped after six on purpose, which the DFT code can call a failure.", "run_times": ["relaxations with a learned potential, and not DFT (193 atoms): 35 s on one shared H100.", "search for poses with the learned potential PET-MAD-S 1.6.0 and D3 (193 atoms): 2,645 s on 16 vCPUs (AMD EPYC).", "r²SCAN+rVV10 first steps from several poses in the DFT code, 3 runs (193 atoms): 1,056 to 2,165 s each on 16 vCPUs (AMD EPYC).", "r²SCAN+rVV10 relaxation, 2 runs (193 atoms): 1,368 to 2,053 s each on 16 vCPUs (AMD EPYC).", "r²SCAN+rVV10 single point (193 atoms): 712 s on 32 vCPUs (AMD EPYC).", "rev-vdW-DF2 relaxation (193 atoms): 466 s on 16 vCPUs (AMD EPYC).", "rev-vdW-DF2 single point (193 atoms): 111 s on 32 vCPUs (AMD EPYC).", "vdW-DF2 relaxation (193 atoms): 1,256 s on 16 vCPUs (AMD EPYC).", "vdW-DF2 single point (193 atoms): 236 s on 32 vCPUs (AMD EPYC)."]}